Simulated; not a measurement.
{"formula": "NaLiYb2F8", "space_group": "Cmcm", "property": "relaxed structure and formation energy", "method": {"name": "r²SCAN", "program": "our DFT code", "known_error": "On oxides and halides in our tests, it missed measured formation enthalpies by 0.07 eV per atom and volumes by 1% on average."}, "notes": ["A learned potential took the relaxation's first steps, and DFT finished it. No distortion of lower symmetry was looked for, except any that an order of spins or orbitals brings, so the crystal may be unstable against one.", "The values with spin–orbit coupling rest on a further run, with no atom moved and the spins started along c. All the others leave it out. In our tests on six compounds, our DFT code and VASP differed by 0.01 eV per atom on average in the coupling's effect on the formation energy.", "The hull is built from a list of measured and predicted phases of these elements, in the same method. Most of those were relaxed by a learned potential and then loosely by DFT, which in a few left the potential's cell as it was.", "A label such as F1 counts that element's sites, in the structure's order.", "The formation energy is relative to bcc Na, bcc Li, fcc Yb and F₂ molecules.", "Our list of phases has no other structure of this formula, so none was compared.", "r²SCAN binds trivalent Yb too weakly, by about 0.6 eV for each Yb atom beyond its usual error, and divalent YbCl₂ by 0.4, in our tests against measurement. It also puts Yb's filled 4f levels too high, which narrows the gap of a compound of divalent Yb or closes it.", "Beside the open 4f shell of trivalent Ce, Eu or Yb, the gap in r²SCAN usually opens at the 4f levels, and was 4 to 8 times too narrow in our tests on five oxides.", "With spin–orbit coupling a gap in r²SCAN is usually too narrow, so it needn't be nearer the real one than the gap without.", "r²SCAN can choose the wrong magnetic order, or give one to a crystal that really has none."], "caution": "Some of these results are doubtful; see the notes after them.", "structure": {"cell": {"a": 10.312, "b": 8.193, "c": 6.941}, "sites": [["Na", "4c", 0, 0.3412, 0.25], ["Li", "4a", 0, 0, 0], ["Yb", "8g", 0.1873, 0.7368, 0.25], ["F", "4c", 0, 0.6099, 0.25], ["F", "4c", 0, 0.9141, 0.25], ["F", "8g", 0.2185, 0.4733, 0.25], ["F", "16h", 0.1375, 0.2004, 0.0507]], "relaxed_in": "r²SCAN", "before_relaxation": {"source": "a measured one from the Crystallography Open Database", "space_group": "Cmcm", "cell": {"a": 10.352, "b": 8.207, "c": 6.967}, "sites": [["Na", "4c", 0, 0.3453, 0.25], ["Li", "4a", 0, 0, 0], ["Yb", "8g", 0.1868, 0.7371, 0.25], ["F", "4c", 0, 0.6101, 0.25], ["F", "4c", 0, 0.9115, 0.25], ["F", "8g", 0.2188, 0.4739, 0.25], ["F", "16h", 0.1384, 0.2034, 0.0513]]}}, "values": {"formation_energy_eV_per_atom": -3.793, "energy_above_hull_meV_per_atom": 15, "cohesive_energy_eV_per_atom": 4.94, "band_gap_eV": 1.14, "gap_is_direct": true, "least_direct_gap_eV": 1.14, "density_g_per_cm3": 5.98, "volume_Å3_per_atom": 12.22, "magnetic_order": "ferromagnetic", "kind_of_order_is_decided_in_this_method": false, "net_moment_μB_per_formula_unit": 2.0, "formation_energy_with_spin_orbit_eV_per_atom": -3.813, "band_gap_with_spin_orbit_eV": 0.82, "dimensions_of_bonding": 3, "is_polar": false, "nearest_neighbours_Å": {"Li–F": 1.87, "Yb–F": 2.17, "Na–F": 2.2}, "neighbours": {"Na": "7 F (1 at 2.20, 4 at 2.29 and 2 at 2.50 Å)", "Li": "6 F (2 at 1.87 and 4 at 2.20 Å, the nearest two 180° apart) [LiF₆ octahedron, uneven bonds, angles 80 to 100°]", "Yb": "8 F at 2.17 to 2.42 Å", "F1": "2 Yb at 2.19 Å and 1 Na at 2.20 Å", "F2": "2 Li at 1.87 Å (136° apart) and 2 Yb at 2.42 Å", "F3": "2 Yb at 2.17 and 2.18 Å (162° apart) and 1 Na at 2.50 Å", "F4": "1 Li at 2.20 Å, 2 Yb at 2.21 and 2.29 Å and 1 Na at 2.29 Å"}, "shortest_distances_of_other_pairs_Å": {"Na–Li": 3.29, "Na–Yb": 3.34, "Li–Yb": 3.38, "Li–Li": 3.47, "Yb–Yb": 3.71}, "lowest_mixture_of_other_formulas": [{"formula": "LiYbF4", "space_group": "I4_1/a", "share_of_atoms": 0.5, "formation_energy_eV_per_atom": -3.836, "structure_is_from": "the Materials Project"}, {"formula": "NaYbF4", "space_group": "I4_1/amd", "share_of_atoms": 0.5, "formation_energy_eV_per_atom": -3.779, "structure_is_from": "the Materials Project"}], "energy_above_that_mixture_meV_per_atom": 15}, "measured": ["Measured at an unlisted temperature: a = 10.352 Å, b = 8.207 Å and c = 6.967 Å (Dib et al., Journal of Solid State Chemistry, 1986; COD 1008701). The relaxed volume is 0.9% smaller. In the measured cell, the relaxed fractional coordinates put every atom within 0.04 Å of its measured place.", "Measured: volume 12.33 Å³/atom (diffraction)."], "notes_on_the_results": {"notes": ["The lowest orders that were compared lie within 1 meV per magnetic atom of each other, so in this method the crystal would order only below about 10 K, if at all, unless other pairs of spins couple more strongly.", "Through its 7 F, Na shares faces with 2 Yb, edges with 2 Li and 2 Yb, and corners with 4 Yb. Through its 6 F, Li shares edges with 2 Na and 4 Yb, and corners with 2 Li (Li–F–Li 136°) and 4 Yb. Through its 8 F, Yb shares a face with 1 Na, edges with 1 Na, 2 Li and 3 Yb, and corners with 2 Na, 2 Li and 2 Yb.", "The relaxed crystal is itself among the listed phases, one from the Materials Project, and the Materials Project or the COD lists a sample in its space group.", "The magnetic order is undecided, since the lowest states are too close to rank with confidence.", "The band gap is direct, at Γ. Both edges of the gap belong to the minority spin. The valence bands are as high at the zone-boundary point k = (1, 0, 0), to within 0.01 eV. Here k is in the reciprocal axes of the conventional cell."]}, "run_times": {"relaxation_and_ground_state": ["The learned potential PET-MAD, first guess at the structure, which DFT may not use (24 atoms): 17 s on 4 vCPUs (AMD EPYC).", "Our DFT code, r²SCAN single point, 9 runs (24 atoms): from 18 s (36 k-points, light settings) to 14 min (36 k-points, spin-polarised, light settings) on 4 vCPUs (AMD EPYC), summing to 21 min.", "Our DFT code, r²SCAN single point, 13 runs (spin-polarised): from 16 s (48 atoms, 18 k-points, light settings) to 6.2 min (48 atoms, 80 k-points) on 16 vCPUs (AMD EPYC), summing to 16 min.", "Our DFT code, r²SCAN relaxation (24 atoms, 36 k-points, spin-polarised, 10 steps): 2.3 min on 16 vCPUs (AMD EPYC).", "Our DFT code, r²SCAN single point with band energies, 3 runs (24 atoms, spin-polarised): from 42 s (3×3×3 k-mesh, bands at 15 k-points) to 96 s (160 k-points, bands at 55 k-points) on 16 vCPUs (AMD EPYC), summing to 3.8 min.", "Our DFT code, r²SCAN+SOC single point with band energies, 2 runs (24 atoms, 3×3×3 k-mesh): 3.5 min (bands at 15 k-points) and 8.0 min (with a search for the band edges over many further k-points) on 16 vCPUs (AMD EPYC).", "Together these used 10 vCPU-hours."]}}